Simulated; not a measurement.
{"formula": "TiNbIr2", "space_group": "P4/mmm", "property": "surface energy and work function", "of": {"face": "(0 0 1)", "terminations": ["Ir, with Ti at 1.61 Å beneath it as cut", "Nb, with Ir at 1.99 Å beneath it as cut"]}, "method": {"name": "r²SCAN on a slab", "program": "dft", "known_error": "In our r²SCAN tests, work functions were 0.2 eV too low on average and up to 0.7 (37 faces of 16 crystals), and five elements' mean surface energies within 21% of measurement; compounds' are untested."}, "notes": ["The surface stress is rough: in our test on one face of a metal, it went from 0.8 to 1.9 N/m with the mesh and the thickness.", "The cut breaks 46.9 Nb–Ir (2.87 Å) bonds per nm², for the two new faces together.", "The slab's two sides differ, so its energy and stress are their means, and any pair of numbers is in the order of the terminations.", "The slab is bare and stoichiometric. A learned potential (PET-OMat) chose its cut and starting positions, from which r²SCAN relaxed it, with its middle held. A reconstruction may have been missed, and no other thickness was tried.", "The values leave out spin–orbit coupling."], "values": {"mean_surface_energy_J_per_m2": 3.18, "work_function_eV": [4.65, 4.78], "mean_tensile_surface_stress_averaged_over_directions_N_per_m": 2.3, "outer_atoms_move_out_from_slab_middle_A": [{"Ir": -0.13}, {"Nb": -0.04}]}, "structure": {"cell": {"a": 2.921, "c": 7.204}, "sites": [["Ti", "1a", 0, 0, 0], ["Nb", "1b", 0, 0, 0.5], ["Ir", "2h", 0.5, 0.5, 0.2239]], "relaxed_in": "r²SCAN", "starting_structure": "a calculated one from the Open Quantum Materials Database", "slab": {"atoms": 8, "thickness_A": 14.4, "surface_cell": {"a": 2.92, "b": 2.92, "gamma": 90.0}}}, "ground_state": {"method": "r²SCAN", "program": "dft", "energy_above_hull_meV_per_atom": 0, "magnetic_order": "none"}, "notes_on_the_results": {"notes": ["Another cut of this face gives 2.9 J/m²."]}, "run_times": {"this_property": ["The learned potential PET-OMat, first guess at the structure, which DFT may not use (4 atoms): 7 s on 4 vCPUs (Intel Xeon).", "The learned potential PET-OMat, screening and relaxations of candidate slabs, 3 runs (at most 112 atoms): from 17 s (1 face) to 2.4 min (14 faces) on 16 vCPUs (AMD EPYC), summing to 3.1 min.", "r²SCAN relaxation in a fixed cell, 2 runs (cell with vacuum): 42 s (8 atoms, 169 k-points, 6 steps) and 2.8 min (28 atoms, 52 k-points, 5 steps) on 4 vCPUs (Intel Xeon).", "r²SCAN relaxation in a fixed cell, 3 runs (cell with vacuum): from 21 s (16 atoms, 81 k-points, 4 steps) to 63 s (20 atoms, 65 k-points, 5 steps) on 16 vCPUs (Intel Xeon), summing to 1.8 min.", "r²SCAN single point, 6 runs: from 24 s (4 atoms, 3,249 k-points) to 4.6 min (28 atoms, 114 k-points, cell with vacuum) on 4 vCPUs (Intel Xeon), summing to 7.9 min.", "r²SCAN single point, 3 runs (cell with vacuum): from 32 s to 45 s (both of those: 20 atoms, 152 k-points) on 16 vCPUs, summing to 1.9 min.", "Together these used 2.6 vCPU-hours.", "These runs were for 5 cuts of its faces together."]}}